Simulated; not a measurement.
{"molecule": "LaCl2(NiPr2)", "what": "How dichloro(diisopropylamido)lanthanum ionises, takes up an electron and breaks into ions, in the gas", "formula": "C6H14Cl2LaN", "ligands": {"NiPr2": "diisopropylamido"}, "about": "Each species is calculated as one molecule in vacuum, in its lowest form found. Molecules are chosen to fill series, and some have never been made.", "note": "LaCl2(NiPr2) has 2 further La–C contacts at a bonding distance (3.07 Å).", "series": ["The ions of MCl2(NiPr2), in the gas", "The ions of LaCl2X, in the gas", "Ions by the loss of Cl from MCl2(NiPr2), in the gas", "Ions by the loss of Cl from LaCl2X, in the gas", "Ions by the loss of NiPr2 from MCl2(NiPr2), in the gas", "Ions by the loss of X from LaCl2X, in the gas"], "method": {"program": "PySCF 2.15.1, with density fitting. Our own code converges most of its orbitals, by direct minimisation, moves the atoms, and does some of its sums in a faster order.", "structures": "Relaxed in ωB97X-D3(BJ) and def2-TZVP (def2-SVP on C and H past 12 atoms), with core potentials beyond Kr, and with diffuse s and p functions for an anion. Differences of its forces gave the harmonic vibrations. Hirshfeld's charges and spins rest on spherical, spin-restricted Hartree–Fock atoms in their ground configurations, with fractional fillings.", "search": "A neutral's shapes, conformers and spins were searched with the learned potential OrbMol-v2, and then with DFT. Each ion was relaxed in its likely spins, first in def2-SVP, from the neutral's structure, from forms that the potential proposed and, with up to 8 atoms, from stretched and bent ones. NiPr2⁺ also started with a hydrogen moved on to the radical's N, O or S. An ion is given in the lowest form that any start reached, even if its bonds changed. Other isomers weren't searched for, and may lie lower. For LaCl2(NiPr2)⁻, a low form with other bonds that the search had passed over was then tried in ωB97M-V. Whatever its spin, such a further form is given only if, with the shared terms, it's over 0.05 eV below the first in ωB97M-V, and below it in another functional too.", "energies": "Differences of single points on those structures, with all electrons and scalar relativity (X2C), in x2c-TZVPPall with diffuse s, p and d functions (on H, x2c-TZVPall with a diffuse s). Each electronic state is the lowest found in ωB97X-D3(BJ), and the other methods start from it. Open shells are unrestricted, and so is a singlet where that was found to lower it. The main method is ωB97M-V, whose VV10 term is added after convergence, and B2GP-PLYP is a double hybrid. Each species has the spin that is lowest in ωB97M-V, unless all three other functionals put another lower. PBE0, and r²SCAN more so, tend to spread a hole or an extra electron too widely, which makes such ions too stable. An anion counts only if it holds its electron, in ωB97M-V and at its own structure, since the energy of one that doesn't depends on the basis.", "shared_terms": "Every method's value includes the same spin–orbit shift, from two-component X2C with Boettger's screening, in a split-valence basis, with 30% exact and 70% non-collinear Slater exchange, whose spin part is scaled where a transition metal's spin would otherwise change. In tests that scaling itself lowered a state by up to 0.14 eV (2% of an ionisation energy), and which states had it isn't recorded. The shift can also miss much of a degenerate level's lowering, which matters most in small radicals of heavy metals. Adiabatic values and thresholds are for 0 K, with the same unscaled zero-point energies. Vertical ones have none. An affinity is positive where the anion lies below the neutral.", "neutrals_whose_search_was_refined_in_PBE0-D3(BJ)_in_dft": ["LaCl2(NiPr2)", "LaCl2", "NiPr2"]}, "checks_against_measurements": ["On 24 measured vertical ionisation energies of transition metals' compounds (d⁰ and d¹⁰ halides and oxides, metallocenes and two carbonyls), ωB97M-V is off by a mean of 0.22 eV (2.3%), which passes the limit of 5% that was set beforehand, as do its trends. It had no case like this one, so this counts as unchecked.", "On 23 measured adiabatic ionisation energies of transition metals' compounds (small oxides, carbonyls, Cp compounds and three monofluorides), ωB97M-V is off by a mean of 0.22 eV (2.9%), which passes the limit of 5% that was set beforehand, as do its trends. It had no case like this one, so this counts as unchecked.", "On 36 measured adiabatic electron affinities of transition metals' compounds (mostly oxides and carbonyls, with only two halides), ωB97M-V is off by a mean of 0.20 eV (9.8%), which passes the limit of 12% that was set beforehand, as do its trends. It had no case like this one, so this counts as unchecked.", "On 14 measured vertical detachment energies (two thirds of them of metal halides' closed-shell anions), ωB97M-V is off by a mean of 0.13 eV (2.7%), but that is too few to judge. It gave no value for 1 more. Its mean signed error is -2.0%, and its largest is 0.22 eV. Its differences between related molecules are 17% off, and 5 of the 5 that are clearly not zero have the right sign. The other methods' mean errors are PBE0-D3(BJ) 11.1% on 14, r²SCAN-D4 15.0% on 14, B2GP-PLYP-D3(BJ) 5.4% on 14, CCSD(T) 1.2% on 14.", "On 16 measured thresholds of dissociative ionisation (of halomethanes, three hydrides and three carbonyls), ωB97M-V is off by a mean of 0.25 eV (2.1%), which passes the limit of 3% that was set beforehand, as do its trends. It had no case like this one, so this counts as unchecked.", "Vertical affinities and the other thresholds have no check of their own."], "check_of_the_search": "120 of these molecules, of up to 25 atoms, were drawn at random and calculated again from other starts, with twice the search. Of 63 main-group ones, 59 kept their ionisation energies and adiabatic affinity within 0.05 eV (about 0.5% of an ionisation energy), and in 1 a value changed by over 0.2 eV or only one search found the ion. Of 57 with a transition metal, 54 kept their ionisation energies and adiabatic affinity within 0.05 eV (about 0.5% of an ionisation energy), and in none a value changed by over 0.2 eV or only one search found the ion.", "check_in_a_second_code": "Psi4 1.11 repeated ωB97M-V's single points for 56 small molecules drawn at random, from its own first guess and with no search for the electronic state. Of 99 adiabatic ionisation energies and affinities, 88 agree within 0.02 eV (about 0.2% of an ionisation energy, or 1% of an affinity), and 9 differ by over 0.1 eV. In 8 of those Psi4's total energies are the higher, as they would be if it stopped in a higher state. The median difference is 0.3 meV. ", "ionisation": {"vertical_ionisation_energy": {"eV": {"ωB97M-V": 7.88, "PBE0-D3(BJ)": 7.7, "r²SCAN-D4": 7.62, "B2GP-PLYP-D3(BJ)": 7.9}, "agreement": "They agree on its sign, and span 0.28 eV (4% of ωB97M-V's).", "of_which_eV": {"spin–orbit": 0.0}}, "adiabatic_ionisation_energy": {"eV": {"ωB97M-V": 7.28, "PBE0-D3(BJ)": 7.13, "r²SCAN-D4": 7.06, "B2GP-PLYP-D3(BJ)": 7.31}, "agreement": "They agree on its sign, and span 0.25 eV (3% of ωB97M-V's).", "of_which_eV": {"zero-point": 0.0, "spin–orbit": 0.01}}, "the_ion's_relaxation_from_the_neutral's_structure_in_ωB97M-V_eV": -0.6, "the_orbital_that_is_emptied_in_ωB97M-V": {"percent_on": {"N 2p": 69, "H 1s": 9, "C 2p": 8, "La 5d": 6}, "rms_radius_Å": 1.7, "without_that_electron_it_is_a": "doublet"}}, "attachment": {"vertical_electron_affinity": {"eV": {"ωB97M-V": 0.36, "PBE0-D3(BJ)": 0.55, "r²SCAN-D4": 0.6, "B2GP-PLYP-D3(BJ)": 0.48}, "agreement": "They agree on its sign, and span 0.24 eV (67% of ωB97M-V's).", "of_which_eV": {"spin–orbit": 0.0}}, "adiabatic_electron_affinity": {"eV": {"ωB97M-V": 0.79, "PBE0-D3(BJ)": 0.91, "r²SCAN-D4": 0.98, "B2GP-PLYP-D3(BJ)": 0.88}, "agreement": "They agree on its sign, and span 0.19 eV (24% of ωB97M-V's).", "of_which_eV": {"zero-point": 0.02, "spin–orbit": 0.0}}, "anion's_vertical_detachment_energy": {"eV": {"ωB97M-V": 0.99, "PBE0-D3(BJ)": 1.13, "r²SCAN-D4": 1.16, "B2GP-PLYP-D3(BJ)": 1.09}, "agreement": "They agree on its sign, and span 0.17 eV (17% of ωB97M-V's).", "of_which_eV": {"spin–orbit": 0.0}}, "the_ion's_relaxation_from_the_neutral's_structure_in_ωB97M-V_eV": -0.41, "the_extra_electron's_orbital_in_the_relaxed_anion_in_ωB97M-V": {"percent_on": {"La 5d": 47, "La 6s": 39, "beyond the free atoms' filled and partly filled shells": 12}, "rms_radius_Å": 2.5, "without_that_electron_it_is_a": "singlet"}}, "breaking": {"a_threshold_is": "The least energy that an electron has to bring, for two parts at rest in their lowest forms. An ion can appear later than that, since no barrier or rate of breaking is calculated, and attachment happens only at the molecule's resonances, which aren't calculated either. A negative threshold means that the step gives out energy. To break a bond into neutrals or an ion pair, an electron usually has to excite the molecule first, which can take several eV more than the energy given. Only the breaks that are listed were calculated, and another, such as one within a ligand or the loss of H2 or HX, may need less.", "breaks": [{"parts": [{"species": "LaCl(NiPr2)", "name": "chloro(diisopropylamido)lanthanum", "spins": {"LaCl(NiPr2)": "doublet", "LaCl(NiPr2)⁺": "singlet", "LaCl(NiPr2)⁻": "singlet"}, "in_ωB97M-V_eV": {"adiabatic ionisation energy": 4.8, "adiabatic electron affinity": 0.79}, "notes": ["LaCl(NiPr2) has 1 further La–C contact at a bonding distance (2.98 Å)."]}, {"species": "Cl", "name": "chlorine atom", "spins": {"Cl": "doublet", "Cl⁺": "triplet", "Cl⁻": "singlet"}, "in_ωB97M-V_eV": {"adiabatic ionisation energy": 12.99, "adiabatic electron affinity": 3.59}}], "thresholds": [{"bond dissociation energy at 0 K": "LaCl2(NiPr2) → LaCl(NiPr2) + Cl", "eV": {"ωB97M-V": 5.47, "PBE0-D3(BJ)": 5.29, "r²SCAN-D4": 5.28, "B2GP-PLYP-D3(BJ)": 5.37}, "agreement": "They agree on its sign, and span 0.19 eV (3% of ωB97M-V's).", "of_which_eV": {"zero-point": -0.02, "spin–orbit": -0.05}}, {"dissociative ionisation": "e⁻ + LaCl2(NiPr2) → LaCl(NiPr2)⁺ + Cl + 2 e⁻", "eV": {"ωB97M-V": 10.26, "PBE0-D3(BJ)": 10.16, "r²SCAN-D4": 10.18, "B2GP-PLYP-D3(BJ)": 10.24}, "agreement": "They agree on its sign, and span 0.10 eV (1% of ωB97M-V's).", "of_which_eV": {"zero-point": 0.0, "spin–orbit": -0.04}, "dissociation_energy_of_LaCl2(NiPr2)⁺_into_these_in_ωB97M-V_eV": 2.98}, {"dissociative ionisation": "e⁻ + LaCl2(NiPr2) → LaCl(NiPr2) + Cl⁺ + 2 e⁻", "eV": {"ωB97M-V": 18.45, "PBE0-D3(BJ)": 18.26, "r²SCAN-D4": 18.31, "B2GP-PLYP-D3(BJ)": 18.26}, "agreement": "They agree on its sign, and span 0.19 eV (1% of ωB97M-V's).", "of_which_eV": {"zero-point": -0.02, "spin–orbit": -0.03}, "dissociation_energy_of_LaCl2(NiPr2)⁺_into_these_in_ωB97M-V_eV": 11.17}, {"dissociative attachment": "e⁻ + LaCl2(NiPr2) → LaCl(NiPr2)⁻ + Cl", "eV": {"ωB97M-V": 4.68, "PBE0-D3(BJ)": 4.62, "r²SCAN-D4": 4.56, "B2GP-PLYP-D3(BJ)": 4.61}, "agreement": "They agree on its sign, and span 0.12 eV (3% of ωB97M-V's).", "of_which_eV": {"zero-point": -0.05, "spin–orbit": -0.06}, "dissociation_energy_of_LaCl2(NiPr2)⁻_into_these_in_ωB97M-V_eV": 5.46}, {"dissociative attachment": "e⁻ + LaCl2(NiPr2) → LaCl(NiPr2) + Cl⁻", "eV": {"ωB97M-V": 1.88, "PBE0-D3(BJ)": 1.77, "r²SCAN-D4": 1.71, "B2GP-PLYP-D3(BJ)": 1.86}, "agreement": "They agree on its sign, and span 0.17 eV (9% of ωB97M-V's).", "of_which_eV": {"zero-point": -0.02, "spin–orbit": -0.01}, "dissociation_energy_of_LaCl2(NiPr2)⁻_into_these_in_ωB97M-V_eV": 2.67}, {"ion pair": "e⁻ + LaCl2(NiPr2) → LaCl(NiPr2)⁺ + Cl⁻ + e⁻", "eV": {"ωB97M-V": 6.68, "PBE0-D3(BJ)": 6.64, "r²SCAN-D4": 6.61, "B2GP-PLYP-D3(BJ)": 6.73}, "agreement": "They agree on its sign, and span 0.12 eV (2% of ωB97M-V's).", "of_which_eV": {"zero-point": 0.0, "spin–orbit": 0.0}}]}, {"parts": [{"species": "LaCl2", "name": "lanthanum dichloride", "spins": {"LaCl2": "doublet", "LaCl2⁺": "singlet", "LaCl2⁻": "singlet"}, "in_ωB97M-V_eV": {"adiabatic ionisation energy": 5.86, "adiabatic electron affinity": 1.28}}, {"species": "NiPr2", "name": "diisopropylaminyl radical", "spins": {"NiPr2": "doublet", "NiPr2⁺": "singlet", "NiPr2⁻": "singlet"}, "in_ωB97M-V_eV": {"adiabatic ionisation energy, to NiPr2⁺ (rearranged)": 4.59, "adiabatic electron affinity": 0.74}, "notes": ["NiPr2⁺ has 1 stretched or broken C–H bond (1.97 Å) and 1 new N–H contact at a bonding distance (1.02 Å).", "In the search's def2-SVP, the lowest form with the neutral's bonds is a triplet 3.8 eV higher, which may not be a minimum."]}], "thresholds": [{"bond dissociation energy at 0 K": "LaCl2(NiPr2) → LaCl2 + NiPr2", "eV": {"ωB97M-V": 3.88, "PBE0-D3(BJ)": 3.66, "r²SCAN-D4": 3.52, "B2GP-PLYP-D3(BJ)": 3.88}, "agreement": "They agree on its sign, and span 0.36 eV (9% of ωB97M-V's).", "of_which_eV": {"zero-point": -0.06, "spin–orbit": 0.0}}, {"dissociative ionisation": "e⁻ + LaCl2(NiPr2) → LaCl2⁺ + NiPr2 + 2 e⁻", "eV": {"ωB97M-V": 9.74, "PBE0-D3(BJ)": 9.59, "r²SCAN-D4": 9.46, "B2GP-PLYP-D3(BJ)": 9.83}, "agreement": "They agree on its sign, and span 0.37 eV (4% of ωB97M-V's).", "of_which_eV": {"zero-point": -0.05, "spin–orbit": 0.0}, "dissociation_energy_of_LaCl2(NiPr2)⁺_into_these_in_ωB97M-V_eV": 2.45}, {"dissociative ionisation": "e⁻ + LaCl2(NiPr2) → LaCl2 + NiPr2⁺ (rearranged) + 2 e⁻", "eV": {"ωB97M-V": 8.48, "PBE0-D3(BJ)": 8.3, "r²SCAN-D4": 8.27, "B2GP-PLYP-D3(BJ)": 8.46}, "agreement": "They agree on its sign, and span 0.21 eV (2% of ωB97M-V's).", "of_which_eV": {"zero-point": 0.03, "spin–orbit": 0.0}, "dissociation_energy_of_LaCl2(NiPr2)⁺_into_these_in_ωB97M-V_eV": 1.19}, {"dissociative attachment": "e⁻ + LaCl2(NiPr2) → LaCl2⁻ + NiPr2", "eV": {"ωB97M-V": 2.6, "PBE0-D3(BJ)": 2.54, "r²SCAN-D4": 2.33, "B2GP-PLYP-D3(BJ)": 2.61}, "agreement": "They agree on its sign, and span 0.28 eV (11% of ωB97M-V's).", "of_which_eV": {"zero-point": -0.07, "spin–orbit": -0.01}, "dissociation_energy_of_LaCl2(NiPr2)⁻_into_these_in_ωB97M-V_eV": 3.39}, {"dissociative attachment": "e⁻ + LaCl2(NiPr2) → LaCl2 + NiPr2⁻", "eV": {"ωB97M-V": 3.15, "PBE0-D3(BJ)": 3.02, "r²SCAN-D4": 2.87, "B2GP-PLYP-D3(BJ)": 3.14}, "agreement": "They agree on its sign, and span 0.28 eV (9% of ωB97M-V's).", "of_which_eV": {"zero-point": -0.16, "spin–orbit": 0.0}, "dissociation_energy_of_LaCl2(NiPr2)⁻_into_these_in_ωB97M-V_eV": 3.94}, {"ion pair": "e⁻ + LaCl2(NiPr2) → LaCl2⁻ + NiPr2⁺ (rearranged) + e⁻", "eV": {"ωB97M-V": 7.19, "PBE0-D3(BJ)": 7.18, "r²SCAN-D4": 7.07, "B2GP-PLYP-D3(BJ)": 7.2}, "agreement": "They agree on its sign, and span 0.13 eV (2% of ωB97M-V's).", "of_which_eV": {"zero-point": 0.02, "spin–orbit": -0.01}}]}], "notes": ["In ωB97M-V the lowest dissociative ionisation here is e⁻ + LaCl2(NiPr2) → LaCl2 + NiPr2⁺ (rearranged) + 2 e⁻, at 8.48 eV. It's the lowest in the other methods too.", "Of the thresholds given, the lowest whose ion keeps its own bonds is e⁻ + LaCl2(NiPr2) → LaCl2⁺ + NiPr2 + 2 e⁻, at 9.74 eV.", "In ωB97M-V the lowest dissociative attachment here is e⁻ + LaCl2(NiPr2) → LaCl(NiPr2) + Cl⁻, at 1.88 eV. It's the lowest in the other methods too."]}, "structures": [{"species": "LaCl2(NiPr2)", "spin": "singlet", "in_ωB97X-D3(BJ)": {"parts": [{"part": "La", "count": 1, "Hirshfeld_charge_e": 0.78}, {"part": "Cl", "count": 2, "distances_Å": {"La–Cl": 2.646}, "Hirshfeld_charge_e": -0.37}, {"part": "NiPr2", "count": 1, "distances_Å": {"La–N": 2.257}, "Hirshfeld_charge_e": -0.04}], "angles_degrees": {"Cl–La–Cl": [128], "Cl–La–N": [115, 116]}, "zero_point_energy_eV": 5.352, "atoms_Å": "La 0.000 0.000 0.000; Cl -1.531 -1.947 -0.931; Cl 0.138 2.511 -0.827; C 3.461 0.563 2.487; C 2.832 -0.433 1.509; C 3.069 0.012 0.059; N 1.399 -0.582 1.673; C 0.869 -1.118 2.912; C -0.660 -1.010 2.825; C 1.290 -2.565 3.182; H 4.546 0.659 2.318; H 3.316 0.241 3.530; H 2.997 1.556 2.369; H 3.344 -1.409 1.637; H 2.668 -0.733 -0.659; H 4.137 0.111 -0.180; H 2.622 1.007 -0.138; H 1.190 -0.500 3.775; H -1.066 -1.644 2.012; H -0.978 0.043 2.681; H -1.157 -1.348 3.745; H 0.960 -3.218 2.357; H 2.384 -2.652 3.268; H 0.853 -2.940 4.122"}}, {"species": "LaCl2(NiPr2)⁺", "spin": "doublet", "⟨S²⟩_in_ωB97M-V": 0.75, "starts_relaxed": {"by the learned potential": 30, "by DFT": 3}, "in_ωB97X-D3(BJ)": {"parts": [{"part": "La", "count": 1, "Hirshfeld_charge_e": 0.96, "Hirshfeld_spin": 0.03}, {"part": "Cl", "count": 2, "distances_Å": {"La–Cl": 2.542}, "Hirshfeld_charge_e": -0.26, "Hirshfeld_spin": 0.01}, {"part": "NiPr2", "count": 1, "distances_Å": {"La–N": 2.496}, "Hirshfeld_charge_e": 0.56, "Hirshfeld_spin": 0.96}], "angles_degrees": {"Cl–La–Cl": [116], "Cl–La–N": [95, 105]}, "zero_point_energy_eV": 5.353, "atoms_Å": "La 0.000 0.000 0.000; Cl -1.237 -1.232 -1.848; Cl 1.379 2.021 -0.709; C 3.883 -0.886 0.654; C 3.028 -1.887 -0.141; C 2.993 -1.553 -1.636; N 1.676 -1.812 0.373; C 1.148 -2.937 1.115; C -0.144 -2.504 1.817; C 0.905 -4.129 0.172; H 4.921 -0.935 0.293; H 3.884 -1.122 1.729; H 3.523 0.146 0.507; H 3.429 -2.902 0.013; H 2.350 -2.254 -2.190; H 4.009 -1.613 -2.052; H 2.633 -0.523 -1.804; H 1.904 -3.229 1.869; H -0.976 -2.391 1.094; H 0.001 -1.580 2.413; H -0.485 -3.265 2.533; H 0.189 -3.856 -0.618; H 1.838 -4.468 -0.297; H 0.490 -4.968 0.750"}}, {"species": "LaCl2(NiPr2)⁻", "spin": "doublet", "⟨S²⟩_in_ωB97M-V": 0.75, "starts_relaxed": {"by the learned potential": 30, "by DFT": 3}, "in_ωB97X-D3(BJ)": {"parts": [{"part": "La", "count": 1, "Hirshfeld_charge_e": 0.24, "Hirshfeld_spin": 0.88}, {"part": "Cl", "count": 2, "distances_Å": {"La–Cl": 2.704}, "Hirshfeld_charge_e": -0.43, "Hirshfeld_spin": 0.01}, {"part": "NiPr2", "count": 1, "distances_Å": {"La–N": 2.356}, "Hirshfeld_charge_e": -0.39, "Hirshfeld_spin": 0.09}], "angles_degrees": {"Cl–La–Cl": [109], "Cl–La–N": [118, 120]}, "zero_point_energy_eV": 5.331, "atoms_Å": "La 0.000 0.000 0.000; Cl 0.402 1.698 -2.065; Cl 0.349 -2.530 -0.879; C -0.107 2.277 3.799; C 0.755 2.024 2.552; C 0.240 2.870 1.386; N 0.779 0.636 2.131; C 1.268 -0.313 3.112; C 1.097 -1.724 2.549; C 2.732 -0.079 3.517; H -0.142 3.353 4.044; H 0.285 1.750 4.684; H -1.136 1.922 3.619; H 1.780 2.393 2.784; H -0.790 2.569 1.108; H 0.196 3.941 1.643; H 0.883 2.776 0.495; H 0.662 -0.268 4.044; H 0.041 -1.930 2.301; H 1.695 -1.868 1.633; H 1.417 -2.495 3.268; H 3.074 -0.841 4.239; H 3.380 -0.126 2.625; H 2.872 0.909 3.984"}}], "run_times": ["ωB97X-D3(BJ) relaxations of a neutral species, with its vibrations, and its single points in four functionals and with spin–orbit coupling, and its ions at that structure, its Hartree–Fock orbitals and its dipole in small fields, in PySCF, 2 runs (23 to 24 atoms): 1,462 to 1,766 s each on 16 vCPUs (AMD EPYC).", "search over the ions' shapes, conformers and spins, with the learned potential OrbMol-v2, 4 runs (3 to 24 atoms): 16 to 314 s each on 4 vCPUs (AMD EPYC).", "ωB97X-D3(BJ) relaxations of a cation, with its vibrations, and its single points in four functionals and with spin–orbit coupling, in PySCF, 2 runs (23 to 24 atoms): 1,063 to 1,956 s each on 16 vCPUs (AMD EPYC).", "ωB97X-D3(BJ) relaxations of an anion, with its vibrations, and its single points in four functionals and with spin–orbit coupling, in PySCF, 2 runs (23 to 24 atoms): 2,477 to 2,590 s each on 16 vCPUs (AMD EPYC, Intel Xeon).", "ωB97X-D3(BJ) relaxations of an anion, with its vibrations, and its single points in four functionals and with spin–orbit coupling, in PySCF, 2 runs (21 to 24 atoms): 511 to 1,549 s each on 8 vCPUs (AMD EPYC).", "search over shapes, conformers and spins, with the learned potential OrbMol-v2 (23 atoms): 51 s on 4 vCPUs (AMD EPYC).", "ωB97X-D3(BJ) relaxations of a neutral species, with its vibrations, and its single points in four functionals and with spin–orbit coupling, and its ions at that structure, its Hartree–Fock orbitals and its dipole in small fields, in PySCF, 2 runs (1 to 3 atoms): 20 to 369 s each on 4 vCPUs (AMD EPYC).", "ωB97X-D3(BJ) relaxations of a cation, with its vibrations, and its single points in four functionals and with spin–orbit coupling, in PySCF, 2 runs (1 to 3 atoms): 14 to 143 s each on 4 vCPUs (AMD EPYC).", "ωB97X-D3(BJ) relaxations of an anion, with its vibrations, and its single points in four functionals and with spin–orbit coupling, in PySCF, 2 runs (1 to 3 atoms): 13 to 654 s each on 4 vCPUs (AMD EPYC).", "ωB97X-D3(BJ) relaxations of a neutral species, with its vibrations, and its single points in four functionals and with spin–orbit coupling, and its ions at that structure, its Hartree–Fock orbitals and its dipole in small fields, in PySCF (21 atoms): 1,342 s on 8 vCPUs (AMD EPYC).", "ωB97X-D3(BJ) relaxations of a cation, with its vibrations, and its single points in four functionals and with spin–orbit coupling, in PySCF (21 atoms): 975 s on 8 vCPUs (Intel Xeon)."]}